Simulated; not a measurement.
{"formula": "Ga4SnSe7", "space_group": "Pc", "property": "relaxed structure and ground state", "method": {"name": "r²SCAN+D3", "program": "dft", "in_general": "The crystal is relaxed with density functional theory in a plane-wave PAW code, using r²SCAN+D3, with spin. That is r²SCAN, a meta-GGA functional, with the D3(BJ) correction for dispersion forces. DFT starts from a learned potential's guess (PET-MAD or PET-OMat) where that lies near the starting structure, and from the starting structure too where the guess goes far. A few collinear magnetic orders are tried wherever a moment survives, and the relaxation keeps the starting symmetry unless such an order lowers it. All this is at 0 K, for perfectly ordered crystals, without zero-point energy, spin–orbit coupling or a Hubbard U. D3 adds an attraction between pairs of atoms, whose strength goes by their elements and their numbers of neighbours. It is used with Becke–Johnson damping and without its three-body term. D4 has one, but its pair terms differ too, since they depend on charges and have other fitted numbers. In the binding between layers, chains or molecules, that difference outweighed the triples in about half of 38 crystals that we compared. For some elements the pairs' strength can change abruptly with the number of neighbours, which put steps of up to 75 meV per atom in the energies of their measured crystals as we scaled the cells. Such steps turned up with Cr, Mn, Fe, Co, Ni, Ge, Mo, Tc, Ru, Pd, In, Sn, W, Re, Tl and Pb, though seldom with some of them."}, "notes": ["The dispersion term of r²SCAN+D3 can change abruptly with an atom's number of neighbours. As we scaled measured crystals' cells, this put steps of up to 6 meV per atom in the energies of some with Sn. We didn't check this crystal or its elements' references for such a step. One could make its cell and energy wrong."], "caution": "Some of these results are doubtful; see the notes after them.", "structure": {"cell": {"a": 7.601, "b": 6.679, "c": 13.056, "beta": 106.57}, "sites": [["Ga", "2a", 0, 0.0618, 0], ["Ga", "2a", 0.2495, 0.4245, 0.5076], ["Ga", "2a", 0.3717, 0.2468, 0.2423], ["Ga", "2a", 0.5037, 0.0731, 0.0022], ["Sn", "2a", 0.8476, 0.3683, 0.1961], ["Se", "2a", 0.0906, 0.0581, 0.1936], ["Se", "2a", 0.2124, 0.2439, 0.9235], ["Se", "2a", 0.372, 0.414, 0.6944], ["Se", "2a", 0.4857, 0.268, 0.4383], ["Se", "2a", 0.6083, 0.0531, 0.1956], ["Se", "2a", 0.7294, 0.2658, 0.9519], ["Se", "2a", 0.9548, 0.2752, 0.4365]], "relaxed_in": "r²SCAN+D3", "starting_structure": "a measured one from the Crystallography Open Database", "before_relaxation": {"space_group": "Pc", "cell": {"a": 7.577, "b": 6.666, "c": 13.023, "beta": 106.68}, "sites": [["Ga", "2a", 0, 0.0616, 0], ["Ga", "2a", 0.2491, 0.4235, 0.5075], ["Ga", "2a", 0.3723, 0.2482, 0.2421], ["Ga", "2a", 0.5039, 0.0732, 0.0023], ["Sn", "2a", 0.8464, 0.3718, 0.1912], ["Se", "2a", 0.09, 0.0601, 0.1941], ["Se", "2a", 0.2121, 0.2449, 0.9241], ["Se", "2a", 0.3688, 0.412, 0.6948], ["Se", "2a", 0.4854, 0.2689, 0.439], ["Se", "2a", 0.6092, 0.056, 0.1958], ["Se", "2a", 0.7288, 0.2666, 0.9505], ["Se", "2a", 0.9546, 0.2755, 0.4351]]}}, "values": {"volume_Å3_per_atom": 26.47, "density_g_per_cm3": 4.97, "formation_energy_eV_per_atom": -0.67, "band_gap_eV": 2.17, "least_direct_gap_eV": 2.24, "magnetic_order": "none"}, "measured": ["Measured at an unlisted temperature: a = 7.577 Å, b = 6.666 Å, c = 13.023 Å and β = 106.68° (Luo et al., Chemistry of Materials, 2014; COD 4001921). The relaxed volume is 0.8% larger. In the measured cell, the relaxed fractional coordinates put every atom within 0.07 Å of its measured place."], "notes_on_the_results": {"notes": ["Relaxed Ga₄SnSe₇: space group Pc, 24 atoms in the primitive cell, 26.47 Å³ per atom, 4.97 g/cm³", "Neighbours: Ga1, Ga2, Ga3 and Ga4 have 4 Se at 2.35 to 2.46 Å [GaSe₄ tetrahedron, angles 101 to 120°]. Sn has 4 Se (2 at 2.78, 1 at 3.07 and 1 at 3.13 Å) [SnSe₄, all to one side, with angles of 80, 83 and 156°]. Se1, Se5 and Se7 have 2 Ga at 2.38 to 2.43 Å (101 to 104° apart) and 1 Sn at 2.78 to 3.07 Å. Se2 and Se4 have 3 Ga at 2.42 to 2.46 Å. Se3 has 2 Ga at 2.35 Å (103° apart). Se6 has 2 Ga at 2.38 and 2.40 Å (105° apart) and 1 Sn at 3.13 Å. The shortest Ga–Sn distance is 3.65 Å and Ga–Ga 3.67 Å.", "Formation energy: −0.670 eV per atom, from α-Ga (space group Cmce), grey Sn (space group Fd-3m) and trigonal Se (space group P3_121).", "Magnetism: no moments survive from a start with parallel spins.", "Band gap (r²SCAN+D3): 2.17 eV, indirect, from the zone-boundary point k = (0.5, 0, 0) to Γ. The least direct gap is 2.24 eV, at Γ. Here k is in the reciprocal axes of the conventional cell."], "on_the_method": {"caveats": ["D3's coefficients change steeply with this crystal's size, which may have given it a false cell, energy, modulus or magnetic order."]}}, "run_times": {"this_calculation": ["The learned potential PET-MAD, first guess at the structure, which DFT may not use (24 atoms): 11 s on 4 vCPUs (AMD EPYC).", "r²SCAN+D3 single point, 2 runs (24 atoms): 15 s (18 k-points, spin-polarised) and 21 s (72 k-points) on 16 vCPUs (AMD EPYC).", "r²SCAN+D3 relaxation (24 atoms, 18 k-points, 7 steps): 32 s on 16 vCPUs (AMD EPYC).", "r²SCAN+D3 single point with band energies, 2 runs (24 atoms, 18 k-points): 20 s (bands at 21 k-points) and 38 s (bands at 68 k-points) on 16 vCPUs (AMD EPYC).", "s-dftd3, D3 dispersion energies at several volumes (24 atoms): 1 s on 4 vCPUs (AMD EPYC).", "Together these used 34 vCPU-minutes."]}}